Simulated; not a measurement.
{"formula": "NaBNH5", "space_group": "Pbca", "property": "spin–orbit splittings at the band edges", "method": {"name": "r²SCAN with spin–orbit coupling", "program": "dft", "known_error": "In our tests on 11 semiconductors with no atom heavier than tellurium, r²SCAN's split-off energies were typically 5% under the measured ones (in Carrier and Wei, arXiv:cond-mat/0403409), while its gaps are usually too narrow, and its spin splittings have had only one test against measurement (Sakano et al., arXiv:1205.3005)."}, "notes": ["The bands, and so the gap, were made self-consistent with spin–orbit coupling, with no atom moved.", "The crystal has an inversion, which with time reversal keeps every level twofold, so no band's spins are split.", "Coordinates of k are in the reciprocal axes of the conventional cell.", "The remaining notes are on the crystal's structure and ground state.", "The gap in r²SCAN+rVV10 is typically 20 to 30% too narrow, by our tests."], "structure": {"cell": {"a": 5.531, "b": 7.218, "c": 14.15}, "sites": [["Na", "8c", 0.0791, 0.0403, 0.1679], ["B", "8c", 0.053, 0.5914, 0.8577], ["N", "8c", 0.236, 0.0756, 0.9275], ["H", "8c", 0.006, 0.5648, 0.1701], ["H", "8c", 0.116, 0.6832, 0.788], ["H", "8c", 0.1345, 0.1658, 0.6106], ["H", "8c", 0.1819, 0.2013, 0.9518], ["H", "8c", 0.22, 0.5013, 0.9859]], "relaxed_in": "r²SCAN+rVV10", "starting_structure": "a measured one from the Crystallography Open Database"}, "values": {"r²SCAN_gap_without_the_coupling_eV": 4.58, "r²SCAN_gap_with_the_coupling_eV": 4.58, "valence_top_at": "near k = (0.38, 0, 0)", "conduction_bottom_at": "Γ", "valence_spin_splitting_meV": 0, "valence_spin_splitting_coefficient_α_eV_Å": 0, "conduction_spin_splitting_meV": 0, "conduction_spin_splitting_coefficient_α_eV_Å": 0}, "ground_state": {"method": "r²SCAN+rVV10", "program": "dft", "energy_above_hull_meV_per_atom": 36, "magnetic_order": "none"}, "notes_on_the_results": {"notes": ["Without the coupling, neither edge is a threefold level that lies clear of the other bands, so no split-off energy is given.", "The remaining notes are on the crystal's structure and ground state.", "Its volume ends 7% smaller than in the measured structure from which it began. The calculation leaves out thermal and zero-point expansion."]}, "run_times": {"this_property": ["r²SCAN single point (64 atoms, 16 k-points): 15 s on 4 vCPUs (AMD EPYC).", "r²SCAN single point (64 atoms, 105 k-points): 32 s on 16 vCPUs (Intel Xeon).", "r²SCAN single point with band energies, 2 runs (64 atoms, 16 k-points): 10 s (bands at 14 k-points) and 20 s (bands at 43 k-points) on 16 vCPUs (AMD EPYC).", "r²SCAN+SOC single point with band energies (64 atoms, 16 k-points, with a search for the band edges over many further k-points): 26 s on 16 vCPUs (AMD EPYC).", "Together these used 24 vCPU-minutes."]}}